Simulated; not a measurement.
{"formula": "Cu3Ga3Te4Se2", "space_group": "C2", "property": "point defect", "of": {"defect": "N on Te's site", "site": ["Te", "4c", 0.0812, 0.2501, 0.5629]}, "method": {"name": "HSE06 supercell at one k-point, with the atoms held where r²SCAN+rVV10 left them after a search in PBEsol, and corrected for its size", "program": "VASP 6.6.1, with our DFT code for the band gap and the permittivities, and pydefect 0.10.1 for the correction", "known_error": "Only two deep acceptors' levels were checked, which were 0.06 and 0.13 eV deeper than measured."}, "notes": ["Only the nearest neighbours are listed, so longer bonds may be left out.", "A shallow level's depth isn't the hybrid's own, since the model takes its mass and permittivity from the study in r²SCAN.", "The remaining notes are on the crystal's structure and ground state.", "r²SCAN+rVV10 puts Cu's and Ag's filled d levels too high, so such a compound's gap is typically 0.6 to 1.1 eV too narrow, and can close.", "With spin–orbit coupling a gap in r²SCAN+rVV10 is usually too narrow, so it needn't be nearer the real one than the gap without."], "caution": "Some of these results are doubtful; see the notes after them.", "values": {"host_band_gap_eV": 1.31, "stable_charges": [0, -1], "transition_levels": [{"charges": "0/-1", "above_valence_band_eV": 0.03, "below_conduction_band_eV": 1.28, "kind": "shallow acceptor"}]}, "structure": {"cell": {"a": 35.382, "b": 5.875, "c": 5.86, "beta": 99.27}, "sites": [["Cu", "4c", 0.0363, 0, 0.2854], ["Cu", "4c", 0.1253, 0.5145, 0.3844], ["Cu", "4c", 0.2057, 0.5201, 0.9399], ["Ga", "4c", 0.0385, 0.498, 0.7887], ["Ga", "4c", 0.1246, 0.9961, 0.865], ["Ga", "4c", 0.2066, 0.9907, 0.4686], ["Te", "4c", 0.0812, 0.2501, 0.5629], ["Te", "4c", 0.0811, 0.7529, 0.0913], ["Te", "4c", 0.1663, 0.2633, 0.1652], ["Te", "4c", 0.2499, 0.2538, 0.7637], ["Se", "2a", 0, 0.2501, 0], ["Se", "2b", 0, 0.7478, 0.5], ["Se", "4c", 0.1649, 0.7494, 0.6637]], "relaxed_in": "r²SCAN+rVV10", "starting_structure": "a calculated one from the Materials Project"}, "ground_state": {"method": "r²SCAN+rVV10", "program": "our DFT code", "energy_above_hull_meV_per_atom": 17, "magnetic_order": "none"}, "notes_on_the_results": {"notes": ["Charges from +1 to −1 were calculated, in a supercell of 96 atoms whose images lie 11.7 Å apart. There, at one mean-value k-point, away from Γ, VASP relaxed ten defect structures with PBEsol, and then, with r²SCAN+rVV10, the best at each charge that the defect held. A relaxation stops, often at its first step in the second functional, once it is predicted to gain under 4 meV more in the first or 8 meV in the second, and that gain is counted. One that runs out of steps may have up to 50 meV left. The size correction (after Kumagai and Oba) uses a static permittivity of 12.6 to 13.5 by axis. Of three sites it is on the one that is lowest at a charge of −1, by 0.00 and 0.17 eV in PBEsol. Its other charges were started only there, and on another site its levels may differ. Of the four sites that Te has, only three were calculated.", "VASP then ran HSE06 on two of the defect's structures and on the perfect cell, with the atoms held. Those are the states that were stable in r²SCAN or might become so, and the hybrid hasn't tested any other charge. The valence-band top is the perfect cell's highest level, moved by r²SCAN's step from its k-point to the true top, and the gap of 1.3 eV is HSE06's by our DFT code. These values leave out spin–orbit coupling, which narrows the ground state's gap by 0.13 eV.", "As the Fermi level rises through the gap, the defect's charge goes from 0 to −1. (0/−1) is shallow: no deeper state of its hole was found, and a hydrogen-like model with a calculated band mass of 0.36 free-electron masses binds it by roughly 0.029 eV. No positive state was found to be stable in the gap.", "Counting from the valence-band top, the study from r²SCAN+rVV10's energies, in the same gap, has (0/−1) shallow, about 0.029 eV from the valence-band top by a hydrogen-like model.", "At a charge of −1, it has 2 Ga at 1.92 Å and 2 Cu at 1.96 Å, where Te had 2 Cu at 2.55 Å and 2 Ga at 2.61 Å, and lies 0.3 Å off the site, and 2 Cu atoms have moved 0.7 to 0.8 Å towards the defect's site.", "In HSE06 some of the charge is in a band at a charge of 0, so that state is left out.", "At a charge of −1, HSE06 leaves a force of 0.7 eV/Å, net of any in the perfect cell, on an atom, so that state might gain up to some tenths of an eV by relaxing.", "These further numbers aren't settled. A state at a charge of 0 isn't counted, since some of the charge is in a band. If it is counted, then by HSE06's own states, at 0 and −1, (0/−1) lies 0.08 eV inside the valence band. The energy of so spread a hole depends on the cell. At its one k-point, the perfect crystal's highest filled level lies 0.15 eV below the valence-band top, and the hole gains up to 0.05 eV by exchange with itself.", "The remaining notes are on the crystal's structure and ground state.", "The ground state's band edges weren't searched for again with spin–orbit coupling, so its gap with that may be too wide."]}, "run_times": {"this_property": ["Our DFT code, r²SCAN single point (24 atoms, 20 k-points): 29 s on 4 vCPUs (AMD EPYC 9R45).", "Our DFT code, r²SCAN single point (24 atoms, 80 k-points): 26 s on 16 vCPUs (AMD EPYC).", "Our DFT code, r²SCAN single point with band energies, 3 runs (24 atoms): from 54 s (35 k-points, bands at 4 k-points) to 5.1 min (42 k-points, bands at 62 k-points) on 4 vCPUs (Intel Xeon), summing to 7.1 min.", "Our DFT code, HSE06 single point with band energies (24 atoms, 25 k-points, bands at 1 k-point): 7.7 min on 32 vCPUs (Intel Xeon).", "Our DFT code, r²SCAN DFPT Γ-point phonons, permittivity and Born charges with their ground state (24 atoms, 80 k-points, further k-points of its own for the field's response): 12 min on 16 vCPUs (AMD EPYC).", "pydefect, finite-size charge corrections, 10 runs: 2 to 4 s each on 4 vCPUs, summing to 28 s.", "Its runs, timed or not, include those on the perfect crystal, and the semilocal search for the defect's structures."]}}